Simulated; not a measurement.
{"formula": "PdAg2Au6", "space_group": "C2/m", "property": "optical response and colour of a metal", "method": {"name": "r²SCAN", "program": "dft", "known_error": "In our tests on 21 metals, its reflectance near 633 nm missed the measured one by 4 percentage points in the median, but by 19 to 28 in copper, TiN and AuAl₂, and in an earlier test by 38 in VN."}, "notes": ["The spectrum is that of independent particles, without local fields or spin–orbit coupling. The free electrons' damping isn't calculated, but taken as 0.1 eV. The transitions between bands are smeared by 0.1 eV, and their lifetimes, which would smooth peaks and dips, are left out.", "A reflectance is a flat surface's at normal incidence, and the colour is that of its mirror reflection in daylight. They and ε are means over polarisations. The film is free-standing and has that mean ε, and the sunlight is AM1.5G. The sphere is far smaller than the wavelength, and a value for a range is a mean over photon energy.", "r²SCAN puts the filled d bands of Ag and Au too high, so any transitions from them begin too low, in a true metal by some tenths of an eV.", "The lowest plasmon is taken as the first energy at which ε₁ rises through zero with an ε₂ under 2, or under 5 if that zero is sharp.", "The remaining notes are on the crystal's structure and ground state.", "The crystal's structure is within 0.1 Å of space group Immm."], "values": {"unscreened_plasma_energy_of_free_electrons_eV": 6.89, "least_unscreened_plasma_energy_over_polarisations_eV": 6.36, "polarisation_of_plasmon_and_onset": "in the direction in which the crystal conducts best", "lowest_plasmon_eV": null, "interband_onset_eV": null, "reflectance_percent": {"450 nm": 53, "550 nm": 60, "633 nm": 65, "650 nm": 66}, "permittivity_at_633_nm": {"ε1": -8.9, "ε2": 11}, "interband_ε2": {"0.5 eV": 68, "0.75 eV": 31, "1 eV": 15, "1.25 eV": 11, "1.5 eV": 10, "2 eV": 11, "3 eV": 7.8, "5 eV": 5.1}, "plasmonic_quality_−ε1/ε2_at_633_nm": 0.78, "colour_CIELAB": {"L*": 82, "a*": 1, "b*": 7, "C*": 7}, "sunlight_absorbed_by_an_opaque_piece_percent": 28, "daylight_through_a_10_nm_film_percent": 37, "width_of_hyperbolic_range_eV": 0.0, "absorption_of_a_small_sphere_in_water_um2_per_um3": {"400 to 700 nm": 27, "700 to 1350 nm": 4.1}, "mean_interband_ε2_from_800_to_2500_nm": 23}, "structure": {"cell": {"a": 9.642, "b": 7.882, "c": 4.81, "beta": 119.29}, "sites": [["Pd", "2a", 0, 0, 0], ["Ag", "4i", 0.3322, 0, 0.3326], ["Au", "4h", 0, 0.1797, 0.5], ["Au", "8j", 0.1649, 0.3149, 0.1647]], "relaxed_in": "r²SCAN", "starting_structure": "a calculated one from the Alexandria database"}, "ground_state": {"method": "r²SCAN", "program": "dft", "energy_above_hull_meV_per_atom": 68, "magnetic_order": "none"}, "notes_on_the_results": {"notes": ["The free electrons' plasma energy is 6.89 eV (7.5 perpendicular to the bc plane, 6.8 along c and 6.4 along b). The plasmon is given for light polarised in the direction in which the crystal conducts best. That polarisation's ε₁ first rises through zero at 6.08 eV, but with an ε₂ of 3.9 that is too damped to count as a plasmon. With such a loss a zero counts only if its width is under a fifth of its energy, and this one's width is more than that energy. That polarisation has no plasmon up to 24 eV.", "For light polarised in the direction in which the crystal conducts best, the ε₂ of the transitions between bands is already over 1 at 0.3 eV, the lowest energy that is looked at, so no onset is given.", "At 633 nm, depending on the polarisation, the reflectance runs from 62 to 67%, a contrast of 6 points by the unrounded values.", "The absorption of a small sphere of it in water has no strong, clear peak between 0.5 and 5 eV, but rises to 78 μm² per μm³ by 5 eV. The sphere's plasmon needs ε₁ near −3.5 and a small ε₂.", "From 4.74 eV to 6.12 eV, ε₁ is negative for one polarisation and positive for another, and that is the widest of several such stretches. But to count as hyperbolic it has to be larger in size than ε₂ in both, and no such range is 0.05 eV wide. Within that stretch it comes nearest at 5.84 eV, where ε is −0.34 + 3.9i at 4° from c and 0.39 + 4.4i along b."]}, "run_times": {"this_property": ["r²SCAN single point with independent-particle optics (9 atoms, 384 k-points, 96-point k-mesh for the optics, 140 bands, k·p interpolation between the k-points): 1.8 min on 4 vCPUs (AMD EPYC)."]}}